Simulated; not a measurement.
{"formula": "MgCdO2", "space_group": "R3m", "property": "point defect", "of": {"defect": "Pm on Cd's site"}, "method": {"name": "r²SCAN supercell at one k-point, searched from several starting structures in PBEsol, relaxed in VASP, given its energies by single points in our DFT code, corrected for its size, and set against HSE06's band edges, with the 4f electrons of Pm held in the core, as many as Pm³⁺ has", "program": "VASP 6.6.1 for the supercells' structures, with our DFT code for their energies, our DFT code for the band edges and the permittivity, and pydefect 0.10.1 for the correction", "known_error": "This sort of defect wasn't checked systematically, but donors' levels deeper than 0.1 eV were 0.4 eV from measured ones on average, and anion vacancies' 0.6 eV; any level at which the 4f shell of Pm gains or loses an electron is missing, and so is any charge that needs one; formation energies were 0.5 eV off for Schottky and Frenkel pairs, nearly all in halides, and a like calculation of neutral oxygen vacancies was 0.8 eV off. All those tests but the oxygen vacancies' had VASP's energies for the supercells, and not our DFT code's. The cells weren't relaxed again in our DFT code, which would usually change the energies only slightly."}, "notes": ["Charges from +1 to −1 were calculated, in a supercell of 64 atoms whose images lie 9.6 Å apart. There, at one mean-value k-point, away from Γ, VASP relaxed ten defect structures with PBEsol, and then, with r²SCAN, the best at each charge that the defect held. A relaxation stops, often at its first step in the second functional, once it is predicted to gain under 4 meV more in the first or 8 meV in the second, and that gain is counted. One that runs out of steps may have up to 50 meV left. The size correction (after Kumagai and Oba) uses a static permittivity of 7.1 to 8.0 by axis.", "Only the nearest neighbours are listed, so longer bonds may be left out.", "The remaining notes are on the crystal's structure and ground state.", "The gap of an oxide of Zn, Cd, In or tetravalent Sn in r²SCAN is often half the real one."], "caution": "Some of these results are doubtful; see the notes after them.", "structure": {"cell": {"a": 3.37, "c": 17.02}, "sites": [["Mg", "3a", 0, 0, 0], ["Cd", "3a", 0, 0, 0.4965], ["O", "3a", 0, 0, 0.3676], ["O", "3a", 0, 0, 0.8858]], "relaxed_in": "r²SCAN", "starting_structure": "a calculated one from the Alexandria database"}, "values": {"host_band_gap_eV": 2.17, "stable_charges": [1, 0], "further_charges_may_be_stable": true, "transition_levels": [{"charges": "+1/0", "above_valence_band_eV": 2.12, "below_conduction_band_eV": 0.06, "kind": "shallow donor"}], "formation_energy_with_fermi_level_at_valence_band_top_eV": {"+1": -1.35, "0": 0.77}, "formation_energy_with_fermi_level_in_mid_gap_eV": -0.26, "growth_for_these_energies": {"favours_the_defect": "most", "chemical_potentials_from_elements_at_0_K_eV": {"Pm": -5.42, "Cd": 0.0}, "in_equilibrium_with": ["the phases into which the crystal would decompose, in its place", "elemental Cd", "solid CdO from the Materials Project", "solid Pm₂O₃ from the Materials Project"]}}, "ground_state": {"method": "r²SCAN", "program": "our DFT code", "energy_above_hull_meV_per_atom": 153, "magnetic_order": "none"}, "notes_on_the_results": {"notes": ["Aligned by the mean electrostatic potential, HSE06's valence-band top lies 0.71 eV below r²SCAN's, and its conduction-band bottom 0.26 eV above r²SCAN's, whose gap is 1.20 eV with the supercell's settings. Unless it is said below, a deep level stays put while those edges move, so its depth changes by that edge's shift.", "The formation energies and levels are from single points in our DFT code with r²SCAN, at the same k-point, on the structures that VASP relaxed: the perfect cell's and the defect's at a charge of +1. The elements' energies are our DFT code's too, as the chemical potentials are. The structures, the spins, the orbitals that decide which states count and the band masses are VASP's. So are r²SCAN's own gap and band edges above. Our DFT code holds the 4f electrons of Pm in the core too, with an f projector that was set by agreement with VASP.", "The level (+1/0) is shallow: no deeper state of its electron was found by a search that began in PBEsol, and a hydrogen-like model with a calculated band mass of 0.26 free-electron masses binds it by roughly 0.059 eV.", "At a charge of +1, it has 4 O at 2.18 to 2.26 Å, where Cd had 4 O at 2.17 to 2.19 Å.", "These energies put the crystal 153 meV per atom above its competing phases of other formulas, so it is taken as level with them, which narrows the chemical potentials' range or fixes them.", "The 4f electrons of Pm are held in the core, so any band edge, level or trapping that they would bring is left out. At a charge of −1 the extra electrons spread widely from each of the search's usual starting structures that settled in PBEsol, whose conduction band lies too low. So four distorted starting structures were relaxed again at a k-point where that band lies 1.06 eV higher. None gave a settled structure with those electrons localised in the gap. A DX centre isn't ruled out.", "O₂ is taken as no richer than at 1000 K and 1 bar, and all else is at 0 K. With the Fermi level less than 1.35 eV above the valence-band top its energy is below zero, so it would form until it had pushed the Fermi level back. No growth is in equilibrium with so unstable a crystal. Its own atoms' chemical potentials are on average 0.15 eV higher than those that are used, and one element's may be many times that, which would shift the formation energies, but not the levels.", "The remaining notes are on the crystal's structure and ground state.", "Another structure of this formula, one from OQMD in space group R-3m, lies 95 meV per atom below the crystal."]}, "run_times": {"this_property": ["Our DFT code, r²SCAN single point (4 atoms, 196 k-points): 5 s on 4 vCPUs (Intel Xeon).", "Our DFT code, HSE06 single point (4 atoms, 256 k-points): 11 s on 16 vCPUs (Intel Xeon).", "Our DFT code, r²SCAN single point with band energies (4 atoms, 432 k-points, bands at 4 k-points): 5 s on 4 vCPUs (Intel Xeon).", "Our DFT code, r²SCAN DFPT Γ-point phonons, permittivity and Born charges with their ground state (4 atoms, 500 k-points, further k-points of its own for the field's response): 18 s on 16 vCPUs (Intel Xeon).", "pydefect, finite-size charge corrections, 9 runs: 2 to 3 s each on 4 vCPUs, summing to 24 s.", "Our DFT code, r²SCAN single point (64 atoms, 1 k-point, charged cell): 14 s on 16 vCPUs (Intel Xeon).", "Our DFT code, r²SCAN single point (64 atoms, 1 k-point): 18 s on 4 vCPUs (Intel Xeon).", "Its runs, timed or not, include those on the perfect crystal, and any on an element, but not those behind its hull of competing phases."]}}